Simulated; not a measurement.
{"formula": "Zn4MnTe5", "space_group": "Cm", "property": "electric field gradients and quadrupole couplings", "method": {"name": "r²SCAN+rVV10", "program": "dft", "known_error": "In our tests on 74 crystals, none a known magnet or with a U, 83 quadrupole couplings lay typically 10% from the measured ones, but small ones can be far off, and in four salts with nearly degenerate d orbitals Fe's Mössbauer splittings were mostly 1.6 to 3 times too large."}, "notes": ["The gradients are for atoms at rest. Vzz is the tensor's principal value of largest size. A coupling is the size of eQVzz/h, for the isotope's tabulated quadrupole moment Q (Stone, IAEA, INDC(NDS)-0833, 2021). A site's number counts its element's sites in the structure's order.", "Spin–orbit coupling is left out, which can move the gradients at and beside Te. In our tests it moved some heavy elements' by next to nothing, and Bi's in Bi₂Se₃ by over half.", "The gradients are those of the magnetic state, whose order, uneven filling of the orbitals or slight distortion can give a site a gradient or an asymmetry that the structure's symmetry forbids. Where it makes a site's atoms differ, the largest is given. An NQR line leaves out the hyperfine field of that order, which would split it.", "The remaining notes are on the crystal's structure and ground state.", "Without a U, the gap in r²SCAN+rVV10 of a compound with moments on an open d shell can be several times too narrow.", "With spin–orbit coupling a gap in r²SCAN+rVV10 is usually too narrow, so it needn't be nearer the real one than the gap without.", "r²SCAN+rVV10 can choose the wrong magnetic order, or give one to a crystal that really has none."], "caution": "Some of these results are doubtful; see the notes after them.", "values": {"sites": {"Zn1": {"Vzz_1e21_V_per_m2": 0.26, "asymmetry": 0.08, "isotope": "67Zn", "quadrupole_coupling_size_MHz": 0.754, "highest_NQR_line_MHz": 0.226}, "Zn2": {"Vzz_1e21_V_per_m2": 0.4, "asymmetry": 0.33, "isotope": "67Zn", "quadrupole_coupling_size_MHz": 1.17, "highest_NQR_line_MHz": 0.345}, "Zn3": {"Vzz_1e21_V_per_m2": -0.3, "asymmetry": 0.87, "isotope": "67Zn", "quadrupole_coupling_size_MHz": 0.882, "highest_NQR_line_MHz": 0.238}, "Zn4": {"Vzz_1e21_V_per_m2": 0.118, "asymmetry": 0.97, "isotope": "67Zn", "quadrupole_coupling_size_MHz": 0.349, "highest_NQR_line_MHz": 0.093}, "Mn": {"Vzz_1e21_V_per_m2": -0.7, "asymmetry": 0.08, "Vzz_axis": "at 53° to its shortest bond (to Te)", "isotope": "55Mn", "quadrupole_coupling_size_MHz": 5.57, "highest_NQR_line_MHz": 1.67}, "Te1": {"Vzz_1e21_V_per_m2": -9.53, "asymmetry": 0.07}, "Te2": {"Vzz_1e21_V_per_m2": -9.46, "asymmetry": 0.84}, "Te3": {"Vzz_1e21_V_per_m2": -0.44, "asymmetry": 0.91}, "Te4": {"Vzz_1e21_V_per_m2": -1.11, "asymmetry": 0.32}, "Te5": {"Vzz_1e21_V_per_m2": -8.69, "asymmetry": 0.0}}}, "structure": {"cell": {"a": 14.362, "b": 4.313, "c": 10.618, "beta": 119.38}, "sites": [["Zn", "2a", 0, 0, 0], ["Zn", "2a", 0.1998, 0, 0.7959], ["Zn", "2a", 0.403, 0, 0.6063], ["Zn", "2a", 0.6041, 0, 0.4026], ["Mn", "2a", 0.802, 0, 0.2013], ["Te", "2a", 0.0065, 0, 0.2525], ["Te", "2a", 0.1969, 0, 0.0425], ["Te", "2a", 0.4003, 0, 0.8526], ["Te", "2a", 0.6002, 0, 0.6486], ["Te", "2a", 0.8039, 0, 0.458]], "relaxed_in": "r²SCAN+rVV10", "starting_structure": "a guess, made by putting other elements into another crystal's structure, and relaxing or resizing it with learned potentials"}, "ground_state": {"method": "r²SCAN+rVV10", "program": "dft", "energy_above_hull_meV_per_atom": 11, "magnetic_order": "antiferromagnetic"}, "notes_on_the_results": {"notes": ["By Löwdin's projections, Mn's d orbitals hold 5.38 electrons, and dxy + dx²−y² − (dxz + dyz)/2 − dz² is −0.02, with z along the axis of Vzz. These counts move charge from anions to cations, so they compare only between sites with like neighbours, and to about 0.03 electron. A positive imbalance makes Vzz more positive, but uneven p orbitals, which aren't counted, often outweigh it.", "Where the asymmetry is near 1, Vzz's sign and axis say little.", "The remaining notes are on the crystal's structure and ground state.", "The ground state's band edges weren't searched for again with spin–orbit coupling, so its gap with that may be too wide."]}, "run_times": {"this_property": ["r²SCAN+rVV10 single point with electric field gradients (20 atoms, 80 k-points, spin-polarised): 88 s on 16 vCPUs (AMD EPYC).", "r²SCAN+rVV10 single point (20 atoms, 80 k-points, spin-polarised): 1.8 min on 16 vCPUs (AMD EPYC).", "Together these used 51 vCPU-minutes."]}}